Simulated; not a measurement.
{"formula": "TaFeGa", "space_group": "Imma", "property": "magnetic ground state among collinear orders", "method": {"name": "r²SCAN", "program": "dft", "known_error": "On metals of V to Ni other than oxides and halides in our tests, it told rightly whether a magnet has a net moment or is an antiferromagnet in 82 of 96, made strong magnets' net moments 14% too large on average, and gave moments to 13 of 22 that have no magnetic order. Its competing phases and elements may have used any of our builds. Put on one zero, their energies agreed within 0.13 meV per atom in nine of ten, but about one magnetic run in fifty ended in another state."}, "notes": ["The moments are spins alone, and a site's is that within a sphere whose radius is about 0.4 of its atom's shortest bond.", "The values with spin–orbit coupling rest on a further run, with no atom moved and the spins started along c. All the others leave it out.", "The polarisation is averaged over about 0.1 eV.", "Moments that are too large can reverse the polarisation's sign, as they do in iron.", "r²SCAN puts the magnetic metals Cr, Fe and Co too low in energy beside many of their compounds, so one that has been made can seem unstable, most of all where that element is among its competing phases.", "In our tests r²SCAN made most magnetic metals' net moments too large, a few by over half. A weak moment can be several times too large, and even a large one may not be real."], "caution": "Some of these results are doubtful; see the notes after them.", "structure": {"cell": {"a": 4.873, "b": 5.005, "c": 6.984}, "sites": [["Ta", "4e", 0, 0.25, 0.625], ["Fe", "4c", 0.25, 0.25, 0.25], ["Ga", "4a", 0, 0, 0]], "relaxed_in": "r²SCAN", "starting_structure": "a calculated one from the Alexandria database"}, "values": {"magnetic_order": "ferromagnetic", "kind_of_order_is_decided_in_this_method": false, "net_moment_μB_per_formula_unit": 2.28, "magnetisation_T": 0.63, "site_moments_μB": {"Ta": 0.03, "Fe": 2.33, "Ga": -0.04}, "spin_polarisation_at_fermi_level_percent": 8, "with_spin_orbit": {"sizes_of_spin_moments_μB": {"Fe": 2.32}, "net_spin_moment_μB_per_formula_unit": 2.27}, "without_it_on_the_same_k_points": {"sizes_of_spin_moments_μB": {"Fe": 2.32}, "net_spin_moment_μB_per_formula_unit": 2.27}, "list_of_orders": [{"order": "parallel spins", "energy_meV_per_magnetic_atom": 0}, {"order": "spins opposed in none of the Fe–Fe pairs at 2.44 Å, half at 4.30 Å and 2/3 at 6.98 Å", "energy_meV_per_magnetic_atom": 3.8}, {"order": "spins opposed in none of the Fe–Fe pairs at 2.44 Å, half at 4.30 Å and all at 6.98 Å", "energy_meV_per_magnetic_atom": 18.6}, {"order": "spins opposed in none of the Fe–Fe pairs at 2.44 Å, all at 4.30 Å and none at 6.98 Å", "energy_meV_per_magnetic_atom": 46}, {"order": "spins opposed in all of the Fe–Fe pairs at 2.44 Å, all at 4.30 Å and none at 6.98 Å", "energy_meV_per_magnetic_atom": 181}]}, "ground_state": {"method": "r²SCAN", "program": "dft", "energy_above_hull_meV_per_atom": 4}, "notes_on_the_results": {"notes": ["By their coarse meshes of k-points, the list's energies can be several meV off.", "The magnetic order is undecided, since the lowest states are too close to rank with confidence. One of them has opposed spins and no net moment, and the values are for another.", "This is the lowest state found from 16 collinear starts. The list's distances and energies, per Fe, are from rougher runs with fewer k-points, on the structure relaxed from parallel spins. With the two compared states relaxed and with the full k-points, the best other state lies within 0.1 meV per Fe of it. The best other state turns over less often than the simplest orders do, as with two layers up and two down, or unevenly, as with one spin in four. Against parallel spins, the lowest of the simplest lies at +13.9 meV per Fe with the full k-points. The list leaves out further states, from +85 up."]}}